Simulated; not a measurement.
{"series": "The ions of HfCp₃₋ₙClₙ, in the gas", "what_changes": "the number of Cp ligands that Cl replaces, n", "about": "These values are gathered from the members' own records, and the series may have further members that aren't given here. A pair of members is compared in the methods that have both. The methods disagree on it if two put it in opposite orders, each by more than any stated margin, and it's otherwise too close to tell if one is within that margin. Signs are counted likewise. A percentage is null where the mean size is within the margin. Agreement between methods doesn't show that they're right.", "quantities": [{"quantity": "the vertical ionisation energy, in eV", "methods_and_checks": ["Single points in PySCF, in a triple-zeta basis with diffuse functions (quadruple zeta for CCSD(T)), on ωB97X-D3(BJ) structures, with a shared spin–orbit shift and, unless the value is vertical, zero-point energy. A member may never have been made. The check that follows covers only the members that are marked as within it. On 24 measured vertical ionisation energies of transition metals' compounds (d⁰ and d¹⁰ halides and oxides, metallocenes and two carbonyls), ωB97M-V is off by a mean of 0.22 eV (2.3%), which passes the limit of 5% that was set beforehand, as do its trends."], "members": [{"member": "HfCp2Cl", "ωB97M-V": 5.93, "PBE0-D3(BJ)": 5.95, "r²SCAN-D4": 6.05, "B2GP-PLYP-D3(BJ)": 5.89}, {"member": "HfCpCl2", "ωB97M-V": 6.82, "PBE0-D3(BJ)": 6.85, "r²SCAN-D4": 6.92, "B2GP-PLYP-D3(BJ)": 6.79, "CCSD(T)": 6.84}, {"member": "HfCl3", "ωB97M-V": 8.03, "PBE0-D3(BJ)": 8.06, "r²SCAN-D4": 8.1, "B2GP-PLYP-D3(BJ)": 8.01, "CCSD(T)": 8.01}], "agreement": {"margin": 0.05, "all methods": {"on_each_member's_sign": {"agree": 3, "disagree": 0}, "on_each_pair's_order": {"agree": 3, "disagree": 0}}, "PBE0-D3(BJ) against ωB97M-V": {"on_each_member's_sign": {"agree": 3, "disagree": 0}, "on_each_pair's_order": {"agree": 3, "disagree": 0}, "mean_difference": 0.0267, "mean_absolute_difference_as_percent_of_the_mean_size": 0.4, "mean_absolute_difference_in_changes_between_members_as_percent_of_their_mean_size": 0.5}, "r²SCAN-D4 against ωB97M-V": {"on_each_member's_sign": {"agree": 3, "disagree": 0}, "on_each_pair's_order": {"agree": 3, "disagree": 0}, "mean_difference": 0.0967, "mean_absolute_difference_as_percent_of_the_mean_size": 1.4, "mean_absolute_difference_in_changes_between_members_as_percent_of_their_mean_size": 2.4}, "B2GP-PLYP-D3(BJ) against ωB97M-V": {"on_each_member's_sign": {"agree": 3, "disagree": 0}, "on_each_pair's_order": {"agree": 3, "disagree": 0}, "mean_difference": -0.03, "mean_absolute_difference_as_percent_of_the_mean_size": 0.4, "mean_absolute_difference_in_changes_between_members_as_percent_of_their_mean_size": 1.0}, "CCSD(T) against ωB97M-V": {"on_each_member's_sign": {"agree": 2, "disagree": 0}, "on_each_pair's_order": {"agree": 1, "disagree": 0}, "mean_difference": 0.0, "mean_absolute_difference_as_percent_of_the_mean_size": 0.3, "mean_absolute_difference_in_changes_between_members_as_percent_of_their_mean_size": 3.3}}}, {"quantity": "the adiabatic ionisation energy, in eV", "methods_and_checks": ["Single points in PySCF, in a triple-zeta basis with diffuse functions (quadruple zeta for CCSD(T)), on ωB97X-D3(BJ) structures, with a shared spin–orbit shift and, unless the value is vertical, zero-point energy. A member may never have been made. Each ion has the lowest form that any start reached. Other isomers weren't searched for, and may lie lower. The check that follows covers only the members that are marked as within it. On 23 measured adiabatic ionisation energies of transition metals' compounds (small oxides, carbonyls, Cp compounds and three monofluorides), ωB97M-V is off by a mean of 0.22 eV (2.9%), which passes the limit of 5% that was set beforehand, as do its trends."], "members": [{"member": "HfCp2Cl", "ωB97M-V": 5.88, "PBE0-D3(BJ)": 5.9, "r²SCAN-D4": 6.0, "B2GP-PLYP-D3(BJ)": 5.86}, {"member": "HfCpCl2", "ωB97M-V": 6.72, "PBE0-D3(BJ)": 6.74, "r²SCAN-D4": 6.81, "B2GP-PLYP-D3(BJ)": 6.71, "CCSD(T)": 6.77}, {"member": "HfCl3", "ωB97M-V": 7.78, "PBE0-D3(BJ)": 7.75, "r²SCAN-D4": 7.78, "B2GP-PLYP-D3(BJ)": 7.75, "CCSD(T)": 7.8}], "agreement": {"margin": 0.05, "all methods": {"on_each_member's_sign": {"agree": 3, "disagree": 0}, "on_each_pair's_order": {"agree": 3, "disagree": 0}}, "PBE0-D3(BJ) against ωB97M-V": {"on_each_member's_sign": {"agree": 3, "disagree": 0}, "on_each_pair's_order": {"agree": 3, "disagree": 0}, "mean_difference": 0.00333, "mean_absolute_difference_as_percent_of_the_mean_size": 0.3, "mean_absolute_difference_in_changes_between_members_as_percent_of_their_mean_size": 2.6}, "r²SCAN-D4 against ωB97M-V": {"on_each_member's_sign": {"agree": 3, "disagree": 0}, "on_each_pair's_order": {"agree": 3, "disagree": 0}, "mean_difference": 0.07, "mean_absolute_difference_as_percent_of_the_mean_size": 1.0, "mean_absolute_difference_in_changes_between_members_as_percent_of_their_mean_size": 6.3}, "B2GP-PLYP-D3(BJ) against ωB97M-V": {"on_each_member's_sign": {"agree": 3, "disagree": 0}, "on_each_pair's_order": {"agree": 3, "disagree": 0}, "mean_difference": -0.02, "mean_absolute_difference_as_percent_of_the_mean_size": 0.3, "mean_absolute_difference_in_changes_between_members_as_percent_of_their_mean_size": 1.1}, "CCSD(T) against ωB97M-V": {"on_each_member's_sign": {"agree": 2, "disagree": 0}, "on_each_pair's_order": {"agree": 1, "disagree": 0}, "mean_difference": 0.035, "mean_absolute_difference_as_percent_of_the_mean_size": 0.5, "mean_absolute_difference_in_changes_between_members_as_percent_of_their_mean_size": 2.8}}}, {"quantity": "the adiabatic electron affinity, in eV", "methods_and_checks": ["Single points in PySCF, in a triple-zeta basis with diffuse functions (quadruple zeta for CCSD(T)), on ωB97X-D3(BJ) structures, with a shared spin–orbit shift and, unless the value is vertical, zero-point energy. A member may never have been made. Each ion has the lowest form that any start reached. Other isomers weren't searched for, and may lie lower. The check that follows covers only the members that are marked as within it. On 36 measured adiabatic electron affinities of transition metals' compounds (mostly oxides and carbonyls, with only two halides), ωB97M-V is off by a mean of 0.20 eV (9.8%), which passes the limit of 12% that was set beforehand, as do its trends."], "members": [{"member": "HfCp2Cl", "ωB97M-V": 0.38, "PBE0-D3(BJ)": 0.39, "r²SCAN-D4": 0.44, "B2GP-PLYP-D3(BJ)": 0.48}, {"member": "HfCpCl2", "note": "The methods disagree on the spin of HfCpCl2⁻: the triplet is lower in r²SCAN-D4, by up to 0.02 eV. The relaxed HfCpCl2⁻ is taken as the singlet in every method.", "ωB97M-V": 0.72, "PBE0-D3(BJ)": 0.68, "r²SCAN-D4": 0.66, "B2GP-PLYP-D3(BJ)": 0.78, "CCSD(T)": 0.85}, {"member": "HfCl3", "ωB97M-V": 1.34, "PBE0-D3(BJ)": 1.2, "r²SCAN-D4": 1.1, "B2GP-PLYP-D3(BJ)": 1.33, "CCSD(T)": 1.45}], "agreement": {"margin": 0.05, "all methods": {"on_each_member's_sign": {"agree": 3, "disagree": 0}, "on_each_pair's_order": {"agree": 3, "disagree": 0}}, "PBE0-D3(BJ) against ωB97M-V": {"on_each_member's_sign": {"agree": 3, "disagree": 0}, "on_each_pair's_order": {"agree": 3, "disagree": 0}, "mean_difference": -0.0567, "mean_absolute_difference_as_percent_of_the_mean_size": 7.8, "mean_absolute_difference_in_changes_between_members_as_percent_of_their_mean_size": 15.6}, "r²SCAN-D4 against ωB97M-V": {"on_each_member's_sign": {"agree": 3, "disagree": 0}, "on_each_pair's_order": {"agree": 3, "disagree": 0}, "mean_difference": -0.08, "mean_absolute_difference_as_percent_of_the_mean_size": 14.8, "mean_absolute_difference_in_changes_between_members_as_percent_of_their_mean_size": 31.2}, "B2GP-PLYP-D3(BJ) against ωB97M-V": {"on_each_member's_sign": {"agree": 3, "disagree": 0}, "on_each_pair's_order": {"agree": 3, "disagree": 0}, "mean_difference": 0.05, "mean_absolute_difference_as_percent_of_the_mean_size": 7.0, "mean_absolute_difference_in_changes_between_members_as_percent_of_their_mean_size": 11.5}, "CCSD(T) against ωB97M-V": {"on_each_member's_sign": {"agree": 2, "disagree": 0}, "on_each_pair's_order": {"agree": 1, "disagree": 0}, "mean_difference": 0.12, "mean_absolute_difference_as_percent_of_the_mean_size": 11.7, "mean_absolute_difference_in_changes_between_members_as_percent_of_their_mean_size": 3.2}}}, {"quantity": "the peak of the total cross section for ionisation by electrons, in Å²", "methods_and_checks": ["The binary-encounter-Bethe (BEB) model, on PySCF's Hartree–Fock orbitals with its threshold moved to DFT's ionisation energy, or on G₀W₀'s levels from ωB97X-D3(BJ). Both have core potentials beyond Ne. On 1 measured peak cross section of a transition metal's compound, BEB on Hartree–Fock's levels is off by 0.30 Å² (2.0%), but that is too few to judge."], "members": [{"member": "HfCp2Cl", "BEB on Hartree–Fock's levels": 29.0, "BEB on G₀W₀'s levels": 33.1}, {"member": "HfCpCl2", "BEB on Hartree–Fock's levels": 20.6, "BEB on G₀W₀'s levels": 23.3}, {"member": "HfCl3", "BEB on Hartree–Fock's levels": 13.0, "BEB on G₀W₀'s levels": 14.5}], "agreement": {"BEB on G₀W₀'s levels against BEB on Hartree–Fock's levels": {"on_each_member's_sign": {"agree": 3, "disagree": 0}, "on_each_pair's_order": {"agree": 3, "disagree": 0}, "mean_difference": 2.77, "mean_absolute_difference_as_percent_of_the_mean_size": 13.3, "mean_absolute_difference_in_changes_between_members_as_percent_of_their_mean_size": 16.3}}}, {"quantity": "the mean static electronic polarisability, in Å³", "methods_and_checks": ["ωB97M-V without its VV10 term, in PySCF, with all electrons in x2c-TZVPPall and diffuse functions. The polarisability is the electronic part alone, from the dipole in small static fields. The check that follows covers only the members that are marked as within it. On 16 measured polarisabilities (of hydrides, halides, three metallocenes and OsO4), ωB97M-V is off by a mean of 0.31 Å³ (3.6%), which passes the limit of 6% that was set beforehand, as do its trends."], "members": [{"member": "HfCp2Cl", "ωB97M-V": 22.7}, {"member": "HfCpCl2", "ωB97M-V": 17.7}, {"member": "HfCl3", "ωB97M-V": 12.6}]}]}